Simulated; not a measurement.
{"formula": "V3PdN", "space_group": "Pm-3m", "property": "relaxed structure and formation energy", "method": {"name": "r²SCAN", "program": "dft", "known_error": "On magnetic metals in our tests, it missed measured formation enthalpies by 0.08 eV per atom and volumes by 2% on average. Its competing phases and elements may have used any of our builds. Put on one zero, their energies agreed within 0.13 meV per atom in nine of ten, but about one magnetic run in fifty ended in another state."}, "notes": ["A learned potential took the relaxation's first steps, and DFT finished it. No distortion of lower symmetry was looked for, except any that an order of spins or orbitals brings, so the crystal may be unstable against one.", "The hull is built from a list of measured and predicted phases of these elements, in the same method. Most of those were relaxed by a learned potential and then loosely by DFT, which in a few left the potential's cell as it was.", "In our tests the cohesive energies of 22 transition metals missed by 0.4 eV per atom on average, and a compound carries its elements' errors in proportion.", "The states at the Fermi level are averaged over about 0.1 eV.", "The formation energy is relative to bcc V, fcc Pd (ferromagnetic in r²SCAN, unlike the real metal; the moments lower that metal by about 10 meV per Pd atom) and N₂ molecules.", "Our list of phases has no other structure of this formula, so none was compared.", "r²SCAN can give a metal moments that are too large, or that the real one lacks, and can choose the wrong order."], "caution": "Some of these results are doubtful; see the notes after them.", "values": {"formation_energy_eV_per_atom": -0.732, "energy_above_hull_meV_per_atom": 29, "cohesive_energy_eV_per_atom": 5.31, "band_gap_eV": 0.0, "states_at_fermi_level_per_eV_per_atom": 0.34, "unenhanced_sommerfeld_coefficient_mJ_per_K2_per_mol_of_atoms": 0.81, "density_g_per_cm3": 7.39, "volume_Å3_per_atom": 12.29, "magnetic_order": "antiferromagnetic", "kind_of_order_is_decided_in_this_method": true, "net_moment_μB_per_formula_unit": 0.0, "dimensions_of_bonding": 3, "is_polar": false, "nearest_neighbours_Å": {"V–N": 1.97, "V–Pd": 2.79}, "neighbours": {"V": "2 N at 1.97 Å (180° apart), 8 V at 2.79 Å and 4 Pd at 2.79 Å", "Pd": "12 V at 2.79 Å [cuboctahedron]", "N": "6 V at 1.97 Å [NV₆ octahedron]"}, "shortest_distances_of_other_pairs_Å": {"Pd–Pd": 3.95}, "lowest_mixture_of_other_formulas": [{"formula": "V2N", "space_group": "P-31m", "share_of_atoms": 0.6, "formation_energy_eV_per_atom": -1.094, "structure_is_from": "the Materials Project"}, {"formula": "V3Pd2", "space_group": "I4/mmm", "share_of_atoms": 0.25, "formation_energy_eV_per_atom": -0.228, "structure_is_from": "OQMD"}, {"formula": "VPd2", "space_group": "Immm", "share_of_atoms": 0.15, "formation_energy_eV_per_atom": -0.314, "structure_is_from": "the Materials Project"}], "energy_above_that_mixture_meV_per_atom": 29}, "structure": {"cell": {"a": 3.946}, "sites": [["V", "3c", 0, 0.5, 0.5], ["Pd", "1a", 0, 0, 0], ["N", "1b", 0.5, 0.5, 0.5]], "relaxed_in": "r²SCAN", "before_relaxation": {"source": "a calculated one from the Alexandria database", "space_group": "Pm-3m", "cell": {"a": 3.944}, "sites": [["V", "3c", 0, 0.5, 0.5], ["Pd", "1a", 0, 0, 0], ["N", "1b", 0.5, 0.5, 0.5]]}}, "notes_on_the_results": {"notes": ["In its magnetic order, a distortion strains the crystal by up to 0.7% and shifts atoms by up to 0.03 Å, which is averaged out in the structure that is given."]}, "run_times": {"relaxation_and_ground_state": ["The learned potential PET-OMat, first guess at the structure, which DFT may not use (5 atoms): 9 s on 4 vCPUs (Intel Xeon).", "r²SCAN single point, 12 runs: from 4 s (5 atoms, 500 k-points, light settings) to 24 s (10 atoms, 250 k-points, spin-polarised, light settings) on 4 vCPUs, summing to 2.4 min.", "r²SCAN single point, 2 runs (10 atoms, 1,024 k-points, spin-polarised): 12 to 21 s each on 16 vCPUs (AMD EPYC).", "r²SCAN relaxation (5 atoms, 686 k-points, spin-polarised, 6 steps): 11 s on 4 vCPUs (AMD EPYC).", "r²SCAN relaxation, 2 runs (10 atoms, spin-polarised, 6 steps): 12 s (7×7×7 k-mesh) and 14 s (300 k-points) on 16 vCPUs (AMD EPYC).", "r²SCAN single point with band energies (10 atoms, 1,024 k-points, bands at 314 k-points, spin-polarised): 38 s on 16 vCPUs (AMD EPYC).", "Together these used 37 vCPU-minutes."]}}